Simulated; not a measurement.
{"formula": "Ce4Si2O7S3", "space_group": "I4_1/amd", "property": "a calculation that gave no result", "of": {"calculation": "relaxation and ground state"}, "method": {"name": "r²SCAN", "program": "dft"}, "structure": {"origin_choice": 2, "cell": {"a": 12.054, "c": 14.235}, "sites": [["Ce", "16g", 0.1751, 0.4251, 0.875], ["Ce", "16h", 0, 0.0137, 0.3406], ["Si", "16h", 0, 0.1272, 0.0959], ["O", "8e", 0, 0.25, 0.1426], ["O", "16h", 0, 0.025, 0.1715], ["O", "32i", 0.1154, 0.1133, 0.0402], ["S", "4a", 0, 0.75, 0.125], ["S", "4b", 0, 0.25, 0.375], ["S", "16f", 0.3512, 0, 0]], "relaxed_in": null, "starting_structure": "a measured one from the Crystallography Open Database"}, "notes_on_the_results": {"notes": ["It was stopped before it finished."]}, "run_times": {"relaxation_and_ground_state": ["The learned potential PET-MAD, first guess at the structure, which DFT may not use (64 atoms): 13 s on 4 vCPUs (AMD EPYC).", "r²SCAN single point, 65 runs (64 atoms, spin-polarised): from 2.5 min to 48 min (both of those: 16 k-points, light settings) on 16 vCPUs (AMD EPYC), summing to 24 h.", "r²SCAN single point, 2 runs (spin-polarised): 5.6 min (64 atoms, 4×4×4 k-mesh) and 3.4 h (128 atoms, 16 k-points, light settings) on 32 vCPUs.", "r²SCAN relaxation, 3 runs (64 atoms, spin-polarised): from 7.0 min (16 k-points, 2 steps) to 35 min (16 k-points, 4 steps) on 16 vCPUs (AMD EPYC), summing to 58 min.", "r²SCAN relaxation (64 atoms, 16 k-points, spin-polarised, 8 steps): 46 min on 32 vCPUs (Intel Xeon).", "r²SCAN single point, with its SCF unconverged, 6 runs (16 k-points, spin-polarised, light settings): from 6.1 min (64 atoms) to 2.0 h (128 atoms) on 16 vCPUs (AMD EPYC), summing to 3.7 h.", "r²SCAN single point, 16 runs (64 atoms, 16 k-points, light settings): from 12 s to 2.8 min (spin-polarised) on 16 vCPUs, summing to 27 min.", "r²SCAN single point, out of memory, 2 runs (128 atoms, 16 k-points, spin-polarised, light settings): 4 to 5 s each on 32 vCPUs (AMD EPYC).", "r²SCAN relaxation, with its SCF unconverged, 3 runs (64 atoms, 16 k-points, spin-polarised): 7.3 to 9.4 min each on 16 vCPUs, summing to 25 min.", "r²SCAN relaxation (64 atoms, 16 k-points, spin-polarised, 5 steps): 2.6 min on 16 vCPUs (AMD EPYC).", "Together these used 605 vCPU-hours."]}}